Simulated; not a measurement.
{"material": "amorphous Ta₅₄Si₁₈Hf₁₇Al₁₁ oxide", "nominal_atomic_percent": {"Al": 3.42, "Hf": 5.29, "O": 68.9, "Si": 5.6, "Ta": 16.8}, "how_its_cells_were_made": "The learned potential PET-MAD-S 1.6 cooled 6 melts of about 99 atoms (starting temperature 4100 to 4400 K) at 90 to 97 K/ps, with its pressure corrected to DFT's, to 45% of their starting temperature, and then to 300 K in a few ps. VASP, in r²SCAN+rVV10 without spin, then relaxed each glass's atoms and volume at 0 K. Springs kept the hot anions from pairing. So fast a quench leaves more disorder than a real glass has, and the composition may really crystallise or unmix.", "cell": "Number 4 of 6. One cell's values scatter about the glass's.", "atoms_in_the_cell": {"Al": 3, "Hf": 5, "O": 69, "Si": 6, "Ta": 17}, "structure": {"method": "A learned potential's quench, last relaxed in r²SCAN+rVV10 by our DFT code.", "cubic_cell_side_angstrom": 11.186, "positions_angstrom": {"Al": [[9.87, 10.05, 3.08], [0.65, 10.88, 9.95], [0.52, 7.52, 6.18]], "Hf": [[3.76, 9.83, 9.84], [5.06, 5.3, 3.83], [1.32, 1.45, 3.62], [5.42, 9.69, 5.52], [1.9, 9.75, 4.61]], "O": [[10.06, 0.17, 6.87], [9.4, 4.23, 2.99], [8.94, 5.44, 0.61], [2.53, 4.16, 7.24], [9.25, 9.13, 4.42], [0.09, 11.04, 3.41], [2.01, 10.28, 10.96], [5.85, 8.46, 7.08], [10.77, 6.01, 5.58], [7.97, 2.05, 6.67], [4.54, 2.1, 7.15], [5.43, 3.41, 5.19], [1.91, 6.76, 6.91], [8.29, 8.35, 10.6], [8.93, 1.13, 9.3], [7.08, 4.8, 3.95], [9.26, 4.21, 5.55], [10.24, 7.53, 7.38], [5.62, 8.95, 9.74], [1.32, 0.43, 5.62], [2.24, 1.15, 1.53], [5.51, 6.43, 5.39], [4.41, 5.99, 7.83], [2.96, 3.39, 0.34], [8.09, 7.05, 5.63], [4.21, 11.04, 8.38], [0.94, 7.91, 4.39], [1.13, 0.01, 8.3], [4.42, 6.81, 2.72], [6.64, 8.81, 4.27], [6.26, 8.25, 1.34], [3.2, 2.19, 4.45], [0.39, 1.24, 10.74], [0.46, 5.75, 3.02], [4.46, 10.77, 0.32], [1.37, 6.9, 0.75], [8.54, 10.95, 2.37], [6.05, 0.97, 2.16], [4.26, 5.7, 11.12], [6.31, 5.06, 1.51], [0.68, 9.36, 6.37], [0.46, 2.77, 2.22], [4.43, 9.55, 2.65], [4.66, 3.46, 2.56], [6.38, 11.12, 6.87], [1.91, 9.07, 2.4], [10.67, 9.56, 9.66], [3.54, 9.23, 5.45], [3.75, 8.26, 0.57], [7.25, 11.14, 0.09], [8.32, 9.74, 8.25], [3.42, 4.85, 4.84], [8.32, 3.77, 9.9], [9.93, 4.84, 8.23], [8.14, 2.08, 0.94], [7.21, 2.16, 4.08], [2.83, 8.14, 9.37], [5.79, 2.94, 10.81], [6.49, 1.3, 8.86], [0.16, 4.05, 10.85], [0.66, 3.14, 4.75], [8.24, 7.08, 3.01], [7.2, 4.86, 6.84], [10.32, 6.8, 9.96], [10.41, 8.62, 2.08], [2.2, 5.62, 9.31], [2.79, 11.17, 3.45], [7.92, 6.83, 8.19], [5.16, 0.36, 4.71]], "Si": [[7.55, 0.68, 1.57], [0.48, 10.93, 6.86], [4.72, 8.16, 1.91], [8.07, 8.06, 4.36], [2.74, 5.71, 7.76], [5.33, 0.85, 7.79]], "Ta": [[0.68, 7.6, 2.45], [9.47, 8.33, 9.02], [3.56, 3.3, 5.91], [1.2, 2.59, 0.55], [6.08, 6.65, 7.12], [7.51, 3.44, 5.52], [3.02, 10.52, 1.57], [10.81, 4.56, 4.22], [5.38, 1.84, 3.71], [8.03, 5.37, 2.28], [4.75, 4.03, 0.69], [8.34, 0.37, 7.69], [2.75, 6.81, 10.67], [7.57, 2.17, 10.29], [9.9, 5.0, 10.19], [6.8, 9.27, 11.07], [9.13, 5.86, 6.86]]}}, "density": {"method": "The volume that VASP's r²SCAN+rVV10 gave after the learned potential's quench.", "known_error": "It was 4% from the measured density (root mean square) in 45 oxide glasses and dense films.", "g_per_cm3": 6.31}, "thermal_conductivity": {"method": "Calculated by the harmonic theory of Allen and Feldman, in r²SCAN+rVV10 without spin, by our plane-wave PAW DFT code. That relaxed the cell's atoms again at its volume, to 0.003 eV/Å, and found its force constants by perturbation theory, at 500 eV and Γ. They were interpolated to 4×4×4 wavevectors, with the long-ranged forces of the Born charges. A mode's diffusivity sums its couplings to the others by the heat flux, and we gave that sum's delta function a Gaussian's standard deviation of 1.2 meV, which is four spacings of the lower half of the modes. The modes have Bose–Einstein statistics, and the structure is frozen at every temperature. Anharmonicity, the long free paths of sound waves, any electrons' heat and a film's interfaces are left out.", "known_error": "It usually reads low, and it failed its check on films. For about 55 bulk oxide glasses at room temperature, it gave a median 0.8 of the measured value, and 0.65 to 1.1 for eight in ten. About a quarter of those were measured as diffusivities, which we multiplied by our own heat capacities. For 19 oxide and nitride films the median was 0.8 too, but that range was 0.5 to 1.6, and it predicted the changes between one laboratory's films no better than assuming none. In–Zn and In–Ga–Zn oxides read 0.45 to 0.75, and no oxide of Hf or Zr could be checked. Other temperatures are nearly unchecked, and the cold values can be much lower still, as Si₃N₄'s was at 100 K.", "cautions": ["Some of these results are doubtful; see the notes after them."], "at_300_k_w_per_m_k": 0.623, "along_x_y_and_z_at_300_k_w_per_m_k": [0.601, 0.638, 0.629], "by_temperature_w_per_m_k": {"100 K": 0.333, "150 K": 0.442, "200 K": 0.52, "250 K": 0.578, "300 K": 0.623, "400 K": 0.684, "500 K": 0.721, "600 K": 0.744}, "notes_on_the_results": {"cautions": ["In this cell, some interpolated modes away from Γ are imaginary, and are left out."]}}, "dielectric_response": {"method": "Perturbation theory in r²SCAN+rVV10 by our DFT code, on a shifted 2×2×2 mesh, with the ions' part from the harmonic modes at Γ. One soft mode can dominate that part in a cell.", "known_error": "These weren't themselves checked against measurements. In 356 oxide cells both constants were a median 2% above those of a method in VASP, whose static constant erred by about 25% against measured oxides. That one was 1.6 to 1.8 times too high for five of nine films with much La or Zr, and only 0.4 to 0.6 of the four highest measured constants, those of Nb₂O₅, SrTa₂O₆, LaLuO₃ and a bismuth borate.", "electronic_dielectric_constant": 3.62, "static_dielectric_constant": 13.1, "mean_born_charges_e": {"Al": 3.32, "Hf": 4.74, "O": -2.21, "Si": 3.69, "Ta": 5.7}}, "run_times": ["r²SCAN+rVV10 relaxation, perturbation theory with a field and Allen–Feldman sums in our DFT code (100 atoms): 717 s on 16 vCPUs (AMD EPYC)."]}